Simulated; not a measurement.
{"formula": "La3InS6", "space_group": "P2_12_12", "property": "dielectric response", "method": {"name": "r²SCAN perturbation theory, at 0 K", "program": "dft", "known_error": "In our tests against measurements, in r²SCAN, electronic permittivities of main-group and closed-shell compounds were typically 4% too high (65 crystals), and static ones under 20 were 4% off (85, mostly measured at room temperature)."}, "notes": ["In our tests on crystals that have gaps under 1.5 eV and no Pb or Bi, the electronic permittivity was up to 40% off.", "The indices and the reflectance, at normal incidence, hold well below the gap and above the vibrations, and the polarisability is by Clausius and Mossotti's relation. A single permittivity is a mean over directions, and the single index and the reflectance follow from the mean electronic permittivity. The principal indices are listed lowest first, and the birefringence is their spread.", "Tensors have x along a and y in the plane of a and b, and a Born tensor is that of the atom at its site's listed position, with a row for each direction of the field. An element's sites are numbered in the structure's order.", "The listed frequencies are harmonic, at Γ and transverse, with each degenerate set given once. Stability away from Γ wasn't calculated.", "The static permittivity is for a cell that keeps its shape, so it leaves out any part from a piezoelectric strain.", "The remaining notes are on the crystal's structure and ground state.", "The gap in r²SCAN is typically 20 to 30% too narrow, by our tests."], "caution": "Some of these results are doubtful; see the notes after them.", "structure": {"cell": {"a": 14.012, "b": 17.003, "c": 4.09}, "sites": [["La", "4c", 0.0355, 0.2203, 0.2474], ["La", "4c", 0.1914, 0.6421, 0.2463], ["La", "4c", 0.2486, 0.3899, 0.2427], ["In", "2a", 0, 0, 0.9244], ["In", "2b", 0, 0.5, 0.7462], ["S", "4c", 0.0193, 0.3984, 0.2461], ["S", "4c", 0.103, 0.912, 0.2628], ["S", "4c", 0.1058, 0.1068, 0.7489], ["S", "4c", 0.114, 0.7432, 0.7476], ["S", "4c", 0.1767, 0.2823, 0.7447], ["S", "4c", 0.1861, 0.5168, 0.7459]], "relaxed_in": "r²SCAN", "starting_structure": "a measured one from the Crystallography Open Database"}, "values": {"static_permittivity": 19.0, "electronic_permittivity": 6.97, "ionic_permittivity": 12.1, "refractive_index": 2.64, "principal_refractive_indices": [2.614, 2.621, 2.683], "birefringence": 0.068, "reflectance_below_the_gap": 0.203, "electronic_polarisability_Å3_per_formula_unit": 38.7, "static_permittivity_tensor": [[18.3, 0, 0], [0, 18.5, 0], [0, 0, 20.3]], "electronic_permittivity_tensor": [[6.87, 0, 0], [0, 7.2, 0], [0, 0, 6.83]], "born_charges_e": [{"site": "La1", "mean": 3.98, "tensor": [[3.64, 0.1, -0.02], [-0.09, 4.09, -0.02], [0.17, -0.03, 4.2]]}, {"site": "La2", "mean": 4.09, "tensor": [[4.33, 0.24, 0.02], [0.12, 4.07, -0.01], [-0.13, -0.04, 3.87]]}, {"site": "La3", "mean": 4.33, "tensor": [[4.36, -0.04, 0.08], [0, 4.03, 0.04], [0.14, -0.04, 4.59]]}, {"site": "In1", "mean": 3.44, "tensor": [[3.31, -0.31, 0], [0.01, 4.05, 0], [0, 0, 2.97]]}, {"site": "In2", "mean": 3.61, "tensor": [[3.32, 0.22, 0], [0.05, 3.3, 0], [0, 0, 4.21]]}, {"site": "S1", "mean": -2.58, "tensor": [[-2.68, -0.11, 0], [0.03, -2.86, 0], [-0.03, 0.01, -2.2]]}, {"site": "S2", "mean": -2.66, "tensor": [[-3.13, 0.21, -0.32], [0.28, -2.25, 0.25], [-0.28, 0.2, -2.59]]}, {"site": "S3", "mean": -2.47, "tensor": [[-2.9, 0.02, 0.19], [-0.13, -2.35, 0.24], [0.22, 0.2, -2.16]]}, {"site": "S4", "mean": -2.74, "tensor": [[-2.46, 0.43, -0.03], [0.45, -2.46, 0.04], [0.04, 0.04, -3.3]]}, {"site": "S5", "mean": -2.8, "tensor": [[-2.47, -0.54, -0.04], [-0.41, -2.85, -0.04], [-0.04, 0.02, -3.07]]}, {"site": "S6", "mean": -2.68, "tensor": [[-2.0, 0.11, -0.01], [0.08, -3.11, 0.02], [-0.01, 0.07, -2.93]]}], "infrared_active_frequencies_cm-1": [42, 44, 49, 52, 57, 65, 65, 66, 68, 69, 71, 78, 80, 80, 81, 81, 83, 88, 92, 93, 98, 102, 104, 107, 113, 119, 122, 125, 126, 130, 142, 145, 149, 150, 156, 157, 159, 160, 167, 167, 169, 171, 172, 179, 181, 182, 183, 186, 188, 191, 191, 195, 195, 196, 200, 201, 202, 204, 205, 205, 212, 218, 220, 221, 225, 228, 229, 230, 231, 235, 247, 249, 259, 260, 263, 268, 269, 269, 275, 283, 284, 306, 312, 321, 322, 350, 363, 368], "permittivity_that_each_adds": [0.65, 0.0, 0.02, 0.06, 0.08, 0.15, 0.08, 0.0, 0.01, 0.0, 0.04, 0.01, 0.0, 0.0, 0.09, 0.0, 0.0, 0.0, 0.04, 0.05, 0.01, 0.02, 0.13, 0.0, 0.13, 0.0, 0.15, 0.01, 0.01, 0.04, 0.23, 0.08, 0.54, 0.47, 0.5, 0.03, 0.04, 0.1, 0.24, 1.2, 0.37, 0.3, 0.01, 0.11, 0.0, 2.46, 0.04, 0.14, 0.31, 0.0, 0.07, 0.35, 0.04, 0.03, 0.05, 0.0, 0.44, 0.12, 0.39, 0.39, 0.18, 0.01, 0.21, 0.01, 0.0, 0.0, 0.0, 0.0, 0.15, 0.0, 0.04, 0.12, 0.0, 0.0, 0.01, 0.11, 0.03, 0.1, 0.01, 0.0, 0.07, 0.0, 0.04, 0.04, 0.01, 0.0, 0.03, 0.01], "other_optical_frequencies_cm-1": [29, 51, 52, 60, 65, 73, 74, 76, 119, 137, 142, 149, 157, 177, 180, 184, 190, 197, 198, 211, 214, 217, 231, 236, 255, 274, 291, 313, 349], "highest_polar_longitudinal_frequency_cm-1": 370}, "ground_state": {"method": "r²SCAN", "program": "dft", "energy_above_hull_meV_per_atom": 0, "magnetic_order": "none"}, "notes_on_the_results": {"notes": ["The k-mesh may be coarse for the vibrations. It wasn't refined further, since a small error in their forces would change the static permittivity by under 4%.", "The least direct gap is only 1.40 eV in r²SCAN, whose gaps are usually too narrow, so the electronic permittivity and the figures that grow with it may be too large. In our tests r²SCAN's ε∞ was 7% above measurement in GaAs, but 29% in Cu₂O, whose band edge has d states.", "Of the 12.1 that the ions add to the mean permittivity, 2.46 comes from the vibration at 182 cm⁻¹ (kinetic energy 77% S and 16% La) and 1.20 from that at 167 cm⁻¹ (74% S and 23% La). The lowest vibration that adds 0.1 or more is at 42 cm⁻¹ (79% In, 10% La and 10% S), and adds 0.65. The polar vibrations' mean frequency, weighted by what each adds and taken over inverse squares, is 117 cm⁻¹.", "The lowest optical vibration's kinetic energy is 57% In, 30% La and 13% S, and the highest one's 83% S and 16% In."]}, "run_times": {"this_property": ["r²SCAN DFPT Γ-point phonons, permittivity and Born charges with their ground state (40 atoms, 28 k-points, further k-points of its own for the field's response): 12 min on 16 vCPUs (AMD EPYC)."]}}